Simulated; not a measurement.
{"formula": "Cs2Rb3PuO6", "space_group": "C2/m", "property": "orbital make-up of the electronic states", "method": {"name": "r²SCAN+U (U = 1 eV on Pu), with Löwdin's projections of the states", "program": "dft", "known_error": "We haven't tested it with a U on an f shell, and without a U another choice of orbitals often changes a share by 10 to 60% of itself, and typically moves a centre by 0.1 eV, or by 0.3 for an early metal's d and 0.7 for a metal's p."}, "notes": ["The DFT code projects the states on free atoms' orbitals, made orthogonal by Löwdin's method, and our own script averages over energy, so counts and shares are approximate.", "A shell's centre is the mean energy of the middle 80% of its filled states, over all its element's atoms, and its marks are the means around their 10% and 90% points. Its count includes its share of the bonds, so a formally empty shell has one too.", "What a shell has below the lowest energy that is counted, as in the 2s bands of N, O and F, is left out, so its count can be short.", "Energies are from the valence-band top, and states are counted down to −12 eV, or −17 for Cs 5p and Rb 4p. A shell may have gaps between its marks, so its centre is a mean and needn't be a level. Weight in a distant band can pull a mark far out, and the centre too.", "The U lowers the filled states of the shell that it acts on and raises the empty ones, so these figures depend on its size.", "In reality the 5f states of Pu are much changed by spin–orbit coupling and by correlation, which are left out, so their figures are only a rough guide.", "The shares of the highest filled and the lowest empty state are means over any states that are degenerate with them. Those within 0.3 eV can differ, since a flatter band nearby can outweigh that state.", "The rest of the states lies in shells that aren't named, such as most elements' outer s, or in no orbital, as between the atoms. Most metals' empty p shells aren't projected on, so their neighbours' counts and shares take in part of that weight.", "The empty d shell of Cs isn't projected on, so the other atoms' shares take in part of that weight.", "The d shell of Pu is wide enough to take in part of the neighbours' states, so its weight in the filled states can be too high.", "These states are calculated without spin–orbit coupling, which would split Cs 5p and Rb 4p.", "The remaining notes are on the crystal's structure and ground state.", "With spin–orbit coupling a gap in r²SCAN+U is usually too narrow, so it needn't be nearer the real one than the gap without.", "r²SCAN+U can choose the wrong magnetic order, or give one to a crystal that really has none."], "caution": "The crystal's structure or ground state is in some doubt; see the notes after the results.", "values": {"filled_shells": {"Cs 5p": {"electrons_per_atom": 5.9, "centre_eV": -7.37, "lower_mark_eV": -7.6, "upper_mark_eV": -6.5}, "Rb 4p": {"electrons_per_atom": 5.9, "centre_eV": -10.25, "lower_mark_eV": -10.6, "upper_mark_eV": -10.0}, "Pu 6d": {"electrons_per_atom": 1.7, "centre_eV": -2.43, "lower_mark_eV": -5.2, "upper_mark_eV": -2.1}, "Pu 5f": {"electrons_per_atom": 4.7, "centre_eV": -1.44, "lower_mark_eV": -2.1, "upper_mark_eV": -0.6}, "O 2p": {"electrons_per_atom": 4.8, "centre_eV": -1.37, "lower_mark_eV": -2.6, "upper_mark_eV": -0.2}}, "shares_within_0.3_eV_of_the_valence_band_top_percent": {"O 2p": 88, "Pu 5f": 4, "the rest": 8}, "shares_within_0.3_eV_of_the_conduction_band_bottom_percent": {"Pu 5f": 76, "O 2p": 20, "the rest": 4}, "shares_of_the_highest_filled_state_percent": {"O 2p": 85, "Pu 5f": 4, "the rest": 11}, "shares_of_the_lowest_empty_state_percent": {"Pu 5f": 75, "O 2p": 17, "the rest": 8}, "other_spins_edge_below_the_valence_band_top_eV": 0.01, "other_spins_edge_above_the_conduction_band_bottom_eV": 0.26, "top_and_bottom_have_opposite_spins": true}, "structure": {"cell": {"a": 7.073, "b": 12.178, "c": 6.597, "beta": 111.65}, "sites": [["Cs", "4g", 0, 0.1674, 0], ["Rb", "2c", 0, 0, 0.5], ["Rb", "4h", 0, 0.34, 0.5], ["Pu", "2b", 0, 0.5, 0], ["O", "4i", 0.3299, 0, 0.1871], ["O", "8j", 0.181, 0.3829, 0.1952]], "relaxed_in": "r²SCAN+U (U = 1 eV on Pu)", "starting_structure": "a calculated one from the Alexandria database"}, "ground_state": {"method": "r²SCAN+U", "program": "dft", "energy_above_hull_meV_per_atom": 13, "magnetic_order": "ferromagnetic", "kind_of_order_is_decided_in_this_method": false}, "notes_on_the_results": {"notes": ["The highest energy at which Cs 5p holds most of the states is −6.93 eV, and the next band begins 4.00 eV above that. The highest energy at which Rb 4p holds most of the states is −9.93 eV, and the next band begins 2.25 eV above that.", "The remaining notes are on the crystal's structure and ground state.", "The ground state's moments on plutonium are the spins alone, without the orbital moments that spin–orbit coupling brings. The real moments on plutonium, and their order, may be quite different, or they may vanish.", "The magnetic order is undecided, since the lowest states are too close to rank with confidence.", "The electrons with a U may settle in several states, and this is the lowest that a search found in this cell."]}, "run_times": {"this_property": ["r²SCAN+U single point with density of states (12 atoms, 100 k-points, 900-point k-mesh for the density of states, spin-polarised): 1.9 min on 16 vCPUs (Intel Xeon)."]}}